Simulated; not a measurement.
{"formula": "Sr2PdCuSb2", "space_group": "P-6m2", "property": "plasma frequency and Fermi velocity", "method": {"name": "r²SCAN+rVV10", "program": "The DFT code and BoltzTraP2 26.3.1", "known_error": "In our tests on 28 metals, its plasma frequencies missed the measured ones by 13% in the median and were mostly too high, most of all in the magnets Fe and FeSn, at 1.7 and 2.6 times the measured."}, "notes": ["BoltzTraP2 interpolated the bands from 288 irreducible k-points. The sums over the Fermi surface are at 300 K, without spin–orbit coupling. The plasma frequency is Drude's, unscreened. All electrons are taken to have one mean free path λ, which isn't calculated. Correlations that make electrons heavier are left out."], "caution": "Some of these results are doubtful; see the notes after them.", "structure": {"cell": {"a": 4.495, "c": 9.052}, "sites": [["Sr", "2g", 0, 0, 0.2487], ["Pd", "1c", "1/3", "2/3", 0], ["Cu", "1f", "2/3", "1/3", 0.5], ["Sb", "1d", "1/3", "2/3", 0.5], ["Sb", "1e", "2/3", "1/3", 0]], "relaxed_in": "r²SCAN+rVV10", "starting_structure": "a calculated one from the Open Quantum Materials Database"}, "values": {"plasma_frequency_eV": 3.47, "rms_fermi_velocity_1e5_m_per_s": 7.43, "resistivity_times_mean_free_path_1e-16_ohm_m2": 32.3, "lowest_plasma_frequency_eV": 0.19, "highest_plasma_frequency_eV": 4.25, "resistivity_times_mean_free_path_along_best_axis_1e-16_ohm_m2": 21.7, "resistivity_times_mean_free_path_along_worst_axis_1e-16_ohm_m2": null}, "ground_state": {"method": "r²SCAN+rVV10", "program": "dft", "energy_above_hull_meV_per_atom": 0, "magnetic_order": "none"}, "notes_on_the_results": {"notes": ["The plasma frequency is 4.25 eV in the ab plane and 0.19 along c, with a root mean square of 3.47. On their own k-mesh, these sums have 0.22 states per eV and atom at the Fermi level.", "The resistivity times λ is 21.7 × 10⁻¹⁶ Ω m² in the ab plane and 2300 along c, with a harmonic mean of 32.3. A product of over 999 isn't given as a value, since it is only rough, and the k-mesh's noise can make it far too low.", "A plasma frequency under 0.2 eV may be mostly the k-mesh's noise."]}, "run_times": {"this_property": ["r²SCAN+rVV10 single point with band energies (6 atoms, 405 k-points, bands at 48 k-points): 17 s on 4 vCPUs (AMD EPYC).", "r²SCAN+rVV10 single point with band energies, 4 runs (6 atoms, 405 k-points): from 12 s (bands at 135 k-points) to 15 s (bands at 320 k-points) on 16 vCPUs (AMD EPYC), summing to 53 s.", "BoltzTraP2, band interpolation and Boltzmann transport, 3 runs (6 atoms, 4 bands): from 5 s (135 irreducible k-points) to 6 s (48 irreducible k-points) on 4 vCPUs (AMD EPYC), summing to 16 s.", "Together these used 16 vCPU-minutes."]}}